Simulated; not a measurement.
{"formula": "FeCrN2", "space_group": "I-42d", "property": "electric field gradients and quadrupole couplings", "method": {"name": "r²SCAN", "program": "dft", "known_error": "In our tests on 74 crystals, none a known magnet or with a U, 83 quadrupole couplings lay typically 10% from the measured ones, but small ones can be far off, and in four salts with nearly degenerate d orbitals Fe's Mössbauer splittings were mostly 1.6 to 3 times too large."}, "notes": ["The gradients are for atoms at rest. Vzz is the tensor's principal value of largest size. A coupling is the size of eQVzz/h, for the isotope's tabulated quadrupole moment Q (Stone, IAEA, INDC(NDS)-0833, 2021).", "The gradients are those of the magnetic state, whose order, uneven filling of the orbitals or slight distortion can give a site a gradient or an asymmetry that the structure's symmetry forbids. Where it makes a site's atoms differ, the largest is given. An NQR line leaves out the hyperfine field of that order, which would split it.", "The remaining notes are on the crystal's structure and ground state.", "r²SCAN can give a metal moments that are too large, or that the real one lacks, and can choose the wrong order."], "caution": "Some of these results are doubtful; see the notes after them.", "values": {"sites": {"Fe": {"Vzz_1e21_V_per_m2": 1.08, "asymmetry": 0.0}, "Cr": {"Vzz_1e21_V_per_m2": -1.1, "asymmetry": 0.0, "isotope": "53Cr", "quadrupole_coupling_size_MHz": 4.0, "highest_NQR_line_MHz": 2.0}, "N": {"Vzz_1e21_V_per_m2": -0.37, "asymmetry": 0.27, "Vzz_axis": "at 33° to its shortest bond (to Cr)", "isotope": "14N", "quadrupole_coupling_size_MHz": 0.184, "highest_NQR_line_MHz": 0.15}}}, "structure": {"cell": {"a": 4.426, "c": 8.837}, "sites": [["Fe", "4a", 0, 0, 0], ["Cr", "4b", 0, 0, 0.5], ["N", "8d", 0.2719, 0.25, 0.125]], "relaxed_in": "r²SCAN", "starting_structure": "a calculated one from the Alexandria database"}, "ground_state": {"method": "r²SCAN", "program": "dft", "energy_above_hull_meV_per_atom": 71, "magnetic_order": "ferrimagnetic"}, "notes_on_the_results": {"notes": ["By Löwdin's projections, N's p orbital along the axis of Vzz holds 1.42 electrons, and the two across it 1.46 each on average. These counts move charge from anions to cations, so they compare only between sites with like neighbours, and to about 0.03 electron. In our tests an imbalance of under 0.2 electron followed the gradient poorly.", "At Fe and Cr, a coarser mesh of k-points may change the gradient by up to a quarter, or by 0.04 × 10²¹ V/m² where it is small."]}, "run_times": {"this_property": ["r²SCAN single point with electric field gradients, 2 runs (8 atoms, spin-polarised): 39 s (2,000 k-points) and 84 s (4,800 k-points) on 16 vCPUs (AMD EPYC).", "r²SCAN single point (8 atoms, 1,024 k-points, spin-polarised): 68 s on 4 vCPUs (AMD EPYC).", "Together these used 37 vCPU-minutes."]}}